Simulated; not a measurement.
{"property": "core-level binding energies and their shifts (XPS)", "surface": "bare NiSi(010), in the setting Pnma, whose b is the shortest axis", "species": "SiH4 (silane), adsorbed whole. Its Si is bonded to 2 Ni of the surface; 2 of its H are each bonded to 1 Ni of the surface.", "structure_from": "r²SCAN+rVV10 in our DFT code relaxed it, after a search with a learned potential. It's the lowest structure found in which the adsorbate stays whole, but the search also met a lower product of a reaction. In that functional it lies at -0.95 eV from the clean slab and the free adsorbate.", "series": ["Core levels after adsorption of the hydrides of Si, P, S and Cl on bare NiSi(010), in the setting Pnma, whose b is the shortest axis, changing the element", "Core levels after adsorption of the chlorosilanes on bare NiSi(010), in the setting Pnma, whose b is the shortest axis, changing the number of Cl", "Core levels after adsorption of the methylsilanes on bare NiSi(010), in the setting Pnma, whose b is the shortest axis, changing the number of methyl groups", "Core levels after adsorption of the dimethylaminosilanes on bare NiSi(010), in the setting Pnma, whose b is the shortest axis, changing the number of amino groups", "Core levels after adsorption of SiHx on bare NiSi(010), in the setting Pnma, whose b is the shortest axis, changing the number of H", "Core levels after adsorption of the compounds SiX4 on bare NiSi(010), in the setting Pnma, whose b is the shortest axis, changing the ligands", "Core levels after adsorption of the compounds MH4 on bare NiSi(010), in the setting Pnma, whose b is the shortest axis, changing the central atom M", "Core levels after adsorption of SiH4 on bare silicides and aluminides, changing the compound"], "slab": "The slab was cut from the bulk crystal, with 5 atomic layers. The lowest 2 are held at the bulk's places. Here its cell has 40 Ni, 41 Si and 4 H in all, on 1.13 nm², which makes 0.89 of the added species per nm². This five-layer slab takes a (1×2) distortion of up to 0.5 Å, which is calculated and not a measured one, and an adsorbate can change it. The clean face is metastable, as a rearranged form of a slab of 80 atoms lies about 0.1 eV lower in r²SCAN+rVV10.", "definition": "A binding energy is the energy that takes one electron out of that atom's core shell, with the other electrons relaxed and the nuclei held, as in the main line of an X-ray photoelectron spectrum (XPS). It counts from the Fermi level. For a shift from a gas, the clean face's work function is added. A shift is this line less the other, so that a positive one is a higher binding energy. Its initial-state part is the change in the depth of the shell's Kohn–Sham level without a hole, and its final-state part is the rest, which is negative where the hole is better screened. Satellites, multiplets and vibrations are left out.", "method": "Plane-wave PAW DFT in VASP 6.6.1, in r²SCAN, RPBE and PBEsol, all on that one structure, with a cutoff of 450 eV, real-space projectors, Gaussian smearing of 0.15 eV, a shifted 3×3 mesh, and the Coulomb kernel cut off across the vacuum. The PAW files are Ni, Si_GW and H. Each energy is the difference of two self-consistent total energies, with and without the hole (ΔSCF). The hole is spherical and has no spin, and the rest of the core is frozen. The runs have no spin. The electron goes to the Fermi level. Our own classical correction, for a charge and its mirror image with the calculated dipole, takes out the repulsion of the hole's periodic images. Charges are Bader's, from critic2, and count the hole's own. They're only a rough guide to a shift, since a hole makes its atom's basin swell, and the border between two atoms of one element moves easily. So a species' gain of Bader electrons overstates what the hole draws from the slab, most of all where its atom is bonded to the surface. A bond here is a distance within about 0.4 Å of the sum of two covalent radii.", "scale": "The calculation gives only differences, so each functional is made to match one measured line of each element, which no shift depends on: Si 2p3/2 at 107.1 eV in SiH4 gas (our estimate from the 107.3 eV that Ozaki et al., 2016 give for Si 2p, which we take for the doublet's centre); Ni 2p3/2 at 852.8 eV from the Fermi level in NiAl (as given by Hsu et al., 1988).", "known_errors": "Our lab check was on faces of metals, clean and with atoms or small molecules. r²SCAN missed 19 measured shifts of the substrate's own top atoms by 0.07 eV on average, or 20% of their mean size (RPBE by 0.06 eV and PBEsol by 0.06 eV), and by 0.1 at most, and had the right sign in 15 of the 15 of 0.2 eV or more. It missed 34 binding energies by 0.20 eV on average, or 0.05% (RPBE by 0.26 eV and PBEsol by 0.27 eV), and by 0.7 at most. In a change of those from one species or surface to another it missed by 0.29 eV, or 23% of the changes' mean size. That met our own marks. It had no case like this one, with such a species on this sort of substrate, so these values' errors may be larger. The scale of Ni is set in a metallic crystal, and carries over to other materials less well. On such scales r²SCAN's binding energies of gases were off from measurements by -0.1 to +0.1 eV for Sn, -1.2 to -0.3 eV for Ti, -1.1 to -0.3 eV for Cr, +0.3 to +0.4 eV for Fe and +0.2 to +0.9 eV for Co (at most 0.3%), and no other element was tested. A distance between such a line and another element's has that error too, and shifts between like compounds should be surer. On the molecules by which we chose the PAW files, r²SCAN's shifts differed on average from those of all-electron PySCF, whose whole core relaxes, by 0.18 eV for Si (7%; 6 molecules; 0.11 eV in the final-state part alone) and 0.08 eV for Ni (8%; 3 molecules; 0.23 eV in the final-state part alone). In tests on Al, Cu or Ru, a line moved by 0.02 eV on average and 0.07 at most with the holes twice as far apart, at the same coverage (6 holes, in PBEsol); by 0.01 eV on average and 0.02 at most with a finer k-mesh (6 holes, in PBEsol); by 0.04 eV on average and 0.14 at most with a cutoff of 600 eV and exact projectors (6 holes, in r²SCAN). At the top of a tall species the holes' distance moved one by 0.11 eV. No thicker slab of a metal was tested. No shift of a surface species from a free molecule was checked against measurements, and such a one also has the error of the face's vacuum level. The lines are for this coverage, and include the field of the species in the other cells. In three PBEsol tests outside metals, a quarter of the coverage moved a line by 0.14 to 0.37 eV, or 14 to 27% of the species' change to the vacuum level. A line also depends on its structure: bonds 0.02 Å shorter moved one molecule's Hf 4f by 0.22 eV.", "substrate": {"about": "Its own lines are of a hole in a supercell of 96 atoms of the bulk crystal, at the slab's calculated lattice. The scales' crystals have lattices of their own, so even a pure metal's line can differ a little from the one that sets its scale.", "binding_energy_eV": {"Ni 2p3/2": {"r²SCAN": 853.74, "RPBE": 853.68, "PBEsol": 853.66}, "Si 2p3/2": {"r²SCAN": 99.57, "RPBE": 99.68, "PBEsol": 99.77}}, "clean_face's_work_function_eV": {"r²SCAN": 4.72, "RPBE": 4.54, "PBEsol": 4.73}, "work_function_with_the_species_in_r²SCAN_eV": 4.63}, "lines": [{"line": "Si 2p3/2", "atom": "Si1", "which_is": "Si in SiH4, bonded to 4 H, and to 2 Ni of the surface", "atoms_like_it_with_itself": 1, "bond_lengths_ang": {"H": [1.48, 1.49, 1.65, 1.68], "surface Ni": [2.32, 2.36]}, "height_over_the_clean_face's_outermost_heavy_atom_ang": 2.1, "binding_energy_eV": {"r²SCAN": 100.16, "RPBE": 100.19, "PBEsol": 100.19}, "shifts": [{"from": "the substrate's own line", "eV": {"r²SCAN": 0.6, "RPBE": 0.52, "PBEsol": 0.42}, "initial-state_part_in_r²SCAN_eV": -0.2, "final-state_part_in_r²SCAN_eV": 0.8}, {"from": "free SiH4's Si bonded to 4 H", "eV": {"r²SCAN": -2.22, "RPBE": -2.37, "PBEsol": -2.18}, "initial-state_part_in_r²SCAN_eV": 1.06, "final-state_part_in_r²SCAN_eV": -3.28}], "in_r²SCAN": {"bader_charge_without_and_with_the_hole_e": [2.25, 1.09], "species'_gain_of_bader_electrons_with_the_hole": 0.88, "correction_for_the_hole's_images_already_included_eV": -0.02}}, {"line": "Ni 2p3/2", "atom": "Ni2", "which_is": "surface Ni bonded to H and 5 Si, and to Si of the species", "atoms_like_it_with_itself": 1, "bond_lengths_ang": {"H": [1.58], "Si": [2.38, 2.39, 2.46, 2.5, 2.71], "species Si": [2.32]}, "height_over_the_clean_face's_outermost_heavy_atom_ang": 0.2, "binding_energy_eV": {"r²SCAN": 853.23, "RPBE": 853.2, "PBEsol": 853.21}, "shifts": [{"from": "the substrate's own line", "eV": {"r²SCAN": -0.51, "RPBE": -0.48, "PBEsol": -0.46}, "initial-state_part_in_r²SCAN_eV": -0.31, "final-state_part_in_r²SCAN_eV": -0.2}], "in_r²SCAN": {"bader_charge_without_and_with_the_hole_e": [-0.21, 0.11], "correction_for_the_hole's_images_already_included_eV": 0.0}}, {"line": "Ni 2p3/2", "atom": "Ni3", "which_is": "surface Ni bonded to H and 4 Si, and to Si of the species", "atoms_like_it_with_itself": 1, "bond_lengths_ang": {"H": [1.59], "Si": [2.27, 2.28, 2.34, 2.39], "species Si": [2.36]}, "height_over_the_clean_face's_outermost_heavy_atom_ang": 0.2, "binding_energy_eV": {"r²SCAN": 853.41, "RPBE": 853.36, "PBEsol": 853.36}, "shifts": [{"from": "the substrate's own line", "eV": {"r²SCAN": -0.33, "RPBE": -0.32, "PBEsol": -0.31}, "initial-state_part_in_r²SCAN_eV": -0.34, "final-state_part_in_r²SCAN_eV": 0.01}], "in_r²SCAN": {"bader_charge_without_and_with_the_hole_e": [-0.43, -0.04], "correction_for_the_hole's_images_already_included_eV": 0.0}}], "agreement_of_the_functionals": {"shifts_whose_sign_they_agree_on": 4, "shifts_whose_sign_they_disagree_on": 0, "their_mean_span": "0.11 eV, or 12% of the shifts' mean size"}, "clean_face's_top_atoms'_binding_energies_in_r²SCAN_eV": ["Si bonded to 4 Ni and Si, 0.0 Å deep: 98.99", "Ni bonded to 4 Si, 0.0 Å deep: 852.90", "Si bonded to 5 Ni, 0.0 Å deep: 99.49", "Ni bonded to 5 Si, 0.1 Å deep: 852.82", "Ni bonded to 6 Si, 1.4 Å deep: 853.49", "Si bonded to 6 Ni and Si, 1.7 Å deep: 99.35", "Ni bonded to 6 Si, 2.0 Å deep: 853.55"], "structure": {"about": "In Å, with z along the outward normal. The atoms with lines are numbered, and the rest of the species and the slab's nearest atoms follow.", "cell_ang": [[10.179, 0.0, 0.0], [0.0, 11.095, 0.0], [0.0, 0.0, 20.0]], "atoms": ["Si1 0.00 0.00 0.00", "Ni2 -1.09 0.61 -1.96", "Ni3 1.39 -0.13 -1.90", "H 0.42 0.97 1.04", "H 1.48 -0.61 -0.40", "H -1.43 0.76 -0.43", "H -0.54 -1.22 0.66", "Si 3.09 -1.62 -2.16", "Si 2.33 0.79 -3.76", "Si -0.07 -0.99 -3.53", "Si 0.72 2.15 -2.17", "Si -2.65 0.77 -3.77", "Si -2.03 -1.69 -2.15", "Ni -0.97 2.23 -3.96", "Ni 3.97 0.50 -2.23", "Si -1.87 3.20 -2.12", "Ni -3.69 -0.24 -2.15", "Ni 1.50 -2.68 -3.51", "Ni -1.10 0.07 -5.39", "Ni 1.44 -0.61 -5.37"]}, "run_times": ["the ground state of a slab in VASP, in PBEsol and then RPBE and then r²SCAN (85 atoms): 1,077 s on 16 vCPUs (AMD EPYC).", "a core hole of a slab in VASP, in PBEsol and then RPBE and then r²SCAN, 3 runs (85 atoms): 1,186 to 1,940 s each on 16 vCPUs (AMD EPYC, Intel Xeon)."]}